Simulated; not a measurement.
{"formula": "LaSe2I2", "space_group": "P-1", "property": "relaxed structure and formation energy", "method": {"name": "r²SCAN+rVV10", "program": "dft", "known_error": "On layered crystals in our tests, it missed measured formation enthalpies by 0.08 eV per atom and volumes by 1.9% on average. Its competing phases and elements may have used any of our builds. Put on one zero, their energies agreed within 0.13 meV per atom in nine of ten, but about one magnetic run in fifty ended in another state."}, "notes": ["A learned potential took the relaxation's first steps, and DFT finished it. No distortion of lower symmetry was looked for, except any that an order of spins or orbitals brings, so the crystal may be unstable against one.", "The values with spin–orbit coupling rest on a further run, with no atom moved. All the others leave it out.", "The hull is built from a list of measured and predicted phases of these elements, in the same method. Most of those were relaxed by a learned potential and then loosely by DFT, which in a few left the potential's cell as it was.", "A label such as Se1 counts that element's sites, in the structure's order.", "Our list of phases has no other structure of this formula, so none was compared.", "The gap in r²SCAN+rVV10 is typically 20 to 30% too narrow, by our tests."], "values": {"formation_energy_eV_per_atom": -1.277, "energy_above_hull_meV_per_atom": 77, "cohesive_energy_eV_per_atom": 3.78, "band_gap_eV": 1.48, "gap_is_direct": false, "least_direct_gap_eV": 1.51, "density_g_per_cm3": 4.38, "volume_Å3_per_atom": 41.71, "magnetic_order": "none", "formation_energy_with_spin_orbit_eV_per_atom": -1.269, "band_gap_with_spin_orbit_eV": 1.45, "least_direct_gap_with_spin_orbit_eV": 1.48, "dimensions_of_bonding": 2, "is_polar": false, "nearest_neighbours_Å": {"Se–Se": 2.27, "La–Se": 3.09, "La–I": 3.17}, "neighbours": {"La": "4 Se (1 at 3.09, 2 at 3.10 and 1 at 3.11 Å) and 4 I at 3.17 to 3.24 Å", "Se1": "1 Se at 2.27 Å and 2 La at 3.09 and 3.10 Å", "Se2": "1 Se at 2.27 Å and 2 La at 3.10 and 3.11 Å", "I1": "2 La at 3.17 and 3.23 Å (96° apart)", "I2": "2 La at 3.18 and 3.24 Å (97° apart)"}, "lowest_mixture_of_other_formulas": [{"formula": "LaI3", "space_group": "Cmcm", "share_of_atoms": 0.533, "formation_energy_eV_per_atom": -1.773, "structure_is_from": "the Materials Project"}, {"formula": "Se", "share_of_atoms": 0.267}, {"formula": "LaSe2", "space_group": "P2_1/c", "share_of_atoms": 0.2, "formation_energy_eV_per_atom": -2.043, "structure_is_from": "the Materials Project"}], "energy_above_that_mixture_meV_per_atom": 77}, "structure": {"cell": {"a": 8.043, "b": 8.19, "c": 8.437, "alpha": 119.53, "beta": 116.23, "gamma": 89.81}, "sites": [["La", "2i", -0.0006, 0.1633, 0.3323], ["Se", "2i", 0.0481, 0.7835, 0.0228], ["Se", "2i", 0.2746, 0.0488, 0.1529], ["I", "2i", 0.297, 0.1564, 0.7296], ["I", "2i", 0.2984, 0.5896, 0.6084]], "relaxed_in": "r²SCAN+rVV10", "before_relaxation": {"source": "a calculated one from the Alexandria database", "space_group": "P-1", "cell": {"a": 8.368, "b": 8.403, "c": 8.537, "alpha": 119.46, "beta": 114.15, "gamma": 91.82}, "sites": [["La", "2i", 0.0005, 0.1653, 0.3344], ["Se", "2i", 0.0456, 0.7926, 0.0242], ["Se", "2i", 0.2611, 0.0567, 0.1435], ["I", "2i", 0.2823, 0.1408, 0.7054], ["I", "2i", 0.2817, 0.591, 0.6066]]}}, "notes_on_the_results": {"notes": ["Through its 4 Se and 4 I, La shares a face with 1 La, and edges with 2 La.", "The strongest bonds, judged by their lengths, form layers, and the shortest contact between those is Se–I at 3.56 Å.", "The formation energy is relative to double hcp La, trigonal Se and solid I₂.", "No moments survive from a start with parallel spins.", "The band gap is indirect, from the zone-boundary point k = (0.5, 0, −0.5) to a point near k = (0.23, −0.04, 0.11). The least direct gap lies at the zone-boundary point k = (0.5, 0, −0.5). Here k is in the reciprocal axes of the conventional cell."]}, "run_times": {"relaxation_and_ground_state": ["The learned potential PET-MAD, first guess at the structure, which DFT may not use (10 atoms): 14 s on 4 vCPUs (Intel Xeon).", "r²SCAN+rVV10 single point (10 atoms, 3×3×3 k-mesh, spin-polarised): 6 s on 16 vCPUs (AMD EPYC).", "r²SCAN+rVV10 single point (10 atoms, 3×3×3 k-mesh): 18 s on 4 vCPUs (Intel Xeon).", "r²SCAN+rVV10 relaxation, 2 runs (10 atoms): 12 s (3×3×3 k-mesh, 10 steps) and 25 s (5×5×5 k-mesh, 2 steps) on 16 vCPUs.", "r²SCAN+rVV10 single point with band energies, 2 runs (10 atoms, 3×3×3 k-mesh): 10 s (bands at 119 k-points) and 13 s (bands at 46 k-points) on 16 vCPUs.", "r²SCAN+rVV10 single point with band energies (10 atoms, 3×3×3 k-mesh, bands at 15 k-points): 22 s on 4 vCPUs (Intel Xeon).", "r²SCAN+rVV10+SOC single point with band energies (10 atoms, 3×3×3 k-mesh, bands at 12 k-points): 12 s on 16 vCPUs (AMD EPYC).", "Together these used 24 vCPU-minutes."]}}